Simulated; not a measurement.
{"formula": "Bi2MoO6", "space_group": "Pbca", "property": "electronic permittivity and Born charges", "method": {"name": "HSE06 perturbation theory, with the ions held, on the structure from r²SCAN", "program": "dft", "known_error": "In our tests of HSE06 on 19 crystals without moments, the electronic permittivity was typically 2% from the measured one, and at worst 35% too low."}, "notes": ["The indices and the reflectance, at normal incidence, hold well below the gap and above the vibrations, and the polarisability is by Clausius and Mossotti's relation. A single permittivity is a mean over directions, and the single index and the reflectance follow from the mean electronic permittivity. The principal indices are listed lowest first, and the birefringence is their spread.", "Tensors have x along a and y in the plane of a and b, and a Born tensor is that of the atom at its site's listed position, with a row for each direction of the field. An element's sites are numbered in the structure's order.", "The values leave out spin–orbit coupling.", "The remaining notes are on the crystal's structure and ground state.", "A real form can lie above another if it is made at high pressure or temperature. DFT can also misrank two forms, as r²SCAN puts rutile above anatase, and hcp Co above bcc."], "caution": "Some of these results are doubtful; see the notes after them.", "values": {"electronic_permittivity": 7.14, "refractive_index": 2.67, "principal_refractive_indices": [2.573, 2.706, 2.737], "birefringence": 0.165, "reflectance_below_the_gap": 0.207, "electronic_polarisability_Å3_per_formula_unit": 19.2, "electronic_permittivity_tensor": [[7.32, 0, 0], [0, 6.62, 0], [0, 0, 7.49]], "born_charges_e": [{"site": "Bi", "mean": 4.92, "tensor": [[4.74, -0.01, 0.12], [-0.26, 5.0, 1.03], [0.1, 0.62, 5.01]]}, {"site": "Mo", "mean": 11.35, "tensor": [[12.34, -0.21, 1.17], [-0.04, 8.99, 0.68], [-1.37, 0.24, 12.72]]}, {"site": "O1", "mean": -3.43, "tensor": [[-2.45, -0.21, -0.29], [-0.42, -4.97, 1.31], [0.01, 1.36, -2.88]]}, {"site": "O2", "mean": -4.09, "tensor": [[-5.47, 0.08, -3.67], [0.12, -1.36, -0.07], [-3.46, -0.07, -5.44]]}, {"site": "O3", "mean": -3.07, "tensor": [[-3.0, 0.12, -0.17], [0.14, -3.16, -0.08], [0.29, -0.22, -3.05]]}]}, "structure": {"cell": {"a": 5.352, "b": 16.7, "c": 5.354}, "sites": [["Bi", "8c", 0.033, 0.1725, 0.4792], ["Mo", "4a", 0, 0, 0], ["O", "8c", 0.0112, 0.61, 0.4302], ["O", "8c", 0.2143, 0.5166, 0.7861], ["O", "8c", 0.2284, 0.7502, 0.7439]], "relaxed_in": "r²SCAN", "starting_structure": "a calculated one from the Materials Project"}, "ground_state": {"method": "r²SCAN", "program": "dft", "energy_above_hull_meV_per_atom": 57, "magnetic_order": "none"}, "notes_on_the_results": {"notes": ["Those differ slightly, which adds to the error of any difference between the runs, and can by itself fail a check.", "The field's k-mesh was a little too coarse. So HSE06's response is corrected by two thirds of the change that r²SCAN shows from that mesh to a converged one, since HSE06's electronic permittivity changed by about that share in our tests. Uncorrected, the mean electronic permittivity is 7.01.", "Where the gap without exact exchange is narrow or closed, as it is here, HSE06's electronic permittivity can be far off. In our test on PbS, as HSE06 relaxed it, it was 24% too low.", "The structure's stability wasn't tested in HSE06. In r²SCAN a vibration at Γ is imaginary, at 365i cm⁻¹.", "The remaining notes are on the crystal's structure and ground state.", "The crystal lies 57 meV per atom above another structure of this formula, a measured one (COD 9011351) in space group Pca2_1.", "The ground state's band edges weren't searched for again with spin–orbit coupling, so its gap with that may be too wide.", "In r²SCAN, a gap as narrow as this crystal's is often half the real one, or less."]}, "run_times": {"this_property": ["HSE06 single point (36 atoms, 18 k-points): 80 s on 16 vCPUs (Intel Xeon).", "HSE06 DFPT permittivity and Born charges with their ground state (36 atoms, 18 k-points): 34 min on 32 vCPUs (Intel Xeon).", "r²SCAN DFPT permittivity and Born charges with their ground state (36 atoms, 18 k-points): 8.3 min on 16 vCPUs (Intel Xeon).", "r²SCAN DFPT permittivity and Born charges with their ground state (36 atoms, 100 k-points, further k-points of its own for the field's response): 5.5 min on 16 vCPUs (Intel Xeon).", "Together these used 22 vCPU-hours."]}}